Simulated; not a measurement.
{"formula": "Pd4Au", "space_group": "Immm", "property": "orbital make-up of the electronic states", "method": {"name": "r²SCAN, with Löwdin's projections of the states", "program": "our DFT code", "known_error": "In our tests on 61 crystals, our DFT code and VASP agreed within 0.05 eV on a centre and 1 point on a share nine times in ten, but another choice of orbitals often changes a share by 10 to 60% of itself, and typically moves a centre by 0.1 eV, or by 0.3 for an early metal's d and 0.7 for a metal's p."}, "notes": ["Our DFT code projects the states on free atoms' orbitals, made orthogonal by Löwdin's method, and our own script averages over energy, so counts and shares are approximate.", "A shell's centre is the mean energy of the middle 80% of its filled states, over all its element's atoms, and its marks are the means around their 10% and 90% points. Its count includes its share of the bonds, so a formally empty shell has one too.", "Energies are from the Fermi level, and states are counted down to −12 eV. A shell may have gaps between its marks, so its centre is a mean and needn't be a level. Weight in a distant band can pull a mark far out, and the centre too.", "Densities of states are of both spins, and are converged to about 5%, except beside narrow peaks and in dips. Those at the Fermi level are averaged over about 0.1 eV, so beside a steep edge they take in its tail.", "The rest of the states lies in shells that aren't named, such as most elements' outer s, or in no orbital, as between the atoms. Most metals' empty p shells aren't projected on, so their neighbours' counts and shares take in part of that weight.", "These states are calculated without spin–orbit coupling, which would split Au 5d."], "caution": "The crystal's structure or ground state is in some doubt; see the notes after the results.", "values": {"filled_shells": {"Pd 4d": {"electrons_per_atom": 9.3, "centre_eV": -2.37, "lower_mark_eV": -4.6, "upper_mark_eV": -0.5}, "Au 5d": {"electrons_per_atom": 9.7, "centre_eV": -4.02, "lower_mark_eV": -5.5, "upper_mark_eV": -1.3}}, "states_at_the_fermi_level_per_eV_per_atom": 1.26, "mean_states_per_eV_per_atom_in_ranges_from_the_fermi_level": {"−1.5 to 0 eV": 1.8, "−0.3 to 0 eV": 1.56, "0 to 0.3 eV": 0.91, "0 to 1.5 eV": 0.4}, "shares_at_the_fermi_level_percent": {"Pd 4d": 88, "Au 5d": 5, "the rest": 6}, "states_at_the_fermi_level_per_eV_per_atom_of_its_element": {"Pd 4d": 1.39, "Au 5d": 0.32}}, "structure": {"cell": {"a": 2.804, "b": 3.929, "c": 14.032}, "sites": [["Pd", "4i", 0, 0, 0.2016], ["Pd", "4i", 0, 0, 0.3973], ["Au", "2a", 0, 0, 0]], "relaxed_in": "r²SCAN", "starting_structure": "a calculated one from the Alexandria database"}, "ground_state": {"method": "r²SCAN", "program": "our DFT code", "energy_above_hull_meV_per_atom": 13, "magnetic_order": "ferromagnetic", "kind_of_order_is_decided_in_this_method": false}, "notes_on_the_results": {"notes": ["Within 1.5 eV of the Fermi level the density of states, per eV and atom and averaged over about 0.1 eV, is highest (2.16) at −0.45 eV. Within 1.5 eV of the Fermi level it is lowest (0.24) at +0.60 eV.", "The remaining notes are on the crystal's structure and ground state.", "The magnetic order is undecided, since the lowest states are too close to rank with confidence. DFT often gives a metal weak moments that the real one lacks, so this one's may not be real."]}, "run_times": {"this_property": ["Our DFT code, r²SCAN single point with density of states (5 atoms, 13×13×13 k-mesh, 24×24×24 k-mesh for the density of states, spin-polarised): 78 s on 16 vCPUs (AMD EPYC)."]}}